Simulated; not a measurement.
{"formula": "BiRhTeO6", "space_group": "P-31c", "property": "orbital make-up of the electronic states", "method": {"name": "r²SCAN, with Löwdin's projections of the states", "program": "our DFT code", "known_error": "In our tests on 61 crystals, our DFT code and VASP agreed within 0.05 eV on a centre and 1 point on a share nine times in ten, but another choice of orbitals often changes a share by 10 to 60% of itself, and typically moves a centre by 0.1 eV, or by 0.3 for an early metal's d and 0.7 for a metal's p."}, "notes": ["Our DFT code projects the states on free atoms' orbitals, made orthogonal by Löwdin's method, and our own script averages over energy, so counts and shares are approximate.", "A shell's centre is the mean energy of the middle 80% of its filled states, over all its element's atoms, and its marks are the means around their 10% and 90% points. Its count includes its share of the bonds, so a formally empty shell has one too.", "What a shell has below the lowest energy that is counted, as in the 2s bands of N, O and F, is left out, so its count can be short.", "Energies are from the valence-band top, and states are counted down to −12 eV, or −17 for Bi 6s and Te 5s. A shell may have gaps between its marks, so its centre is a mean and needn't be a level. Weight in a distant band can pull a mark far out, and the centre too.", "The shares of the highest filled and the lowest empty state are means over any states that are degenerate with them. Those within 0.3 eV can differ, since a flatter band nearby can outweigh that state.", "The rest of the states lies in shells that aren't named, such as most elements' outer s, or in no orbital, as between the atoms. Most metals' empty p shells aren't projected on, so their neighbours' counts and shares take in part of that weight.", "These states are calculated without spin–orbit coupling, which would split Bi 6p and Te 5p.", "The remaining notes are on the crystal's structure and ground state.", "In our tests on compounds of Rh, Ir, Pd, Pt or Au with oxygen or a halogen, the gap in r²SCAN was typically 30 to 50% narrower than HSE06's, which may itself be too wide.", "With spin–orbit coupling a gap in r²SCAN is usually too narrow, so it needn't be nearer the real one than the gap without."], "values": {"filled_shells": {"Bi 6s": {"electrons_per_atom": 1.8, "centre_eV": -9.15, "lower_mark_eV": -11.7, "upper_mark_eV": -2.0}, "Bi 6p": {"electrons_per_atom": 1.2, "centre_eV": -5.35, "lower_mark_eV": -7.7, "upper_mark_eV": -2.4}, "Rh 4d": {"electrons_per_atom": 7.3, "centre_eV": -2.31, "lower_mark_eV": -6.3, "upper_mark_eV": -0.3}, "Te 5s": {"electrons_per_atom": 0.8, "centre_eV": -10.61, "lower_mark_eV": -11.9, "upper_mark_eV": -4.6}, "Te 5p": {"electrons_per_atom": 1.3, "centre_eV": -6.85, "lower_mark_eV": -7.6, "upper_mark_eV": -4.0}, "O 2p": {"electrons_per_atom": 5.0, "centre_eV": -4.19, "lower_mark_eV": -7.4, "upper_mark_eV": -1.8}}, "shares_within_0.3_eV_of_the_valence_band_top_percent": {"Rh 4d": 58, "O 2p": 36, "Bi 6s": 2, "Bi 6p": 1, "Te 5p": 1, "the rest": 2}, "shares_within_0.3_eV_of_the_conduction_band_bottom_percent": {"Rh 4d": 29, "Bi 6p": 25, "O 2p": 20, "Te 5s": 10, "Te 5p": 2, "the rest": 14}, "shares_of_the_highest_filled_state_percent": {"Rh 4d": 56, "O 2p": 36, "Bi 6s": 4, "the rest": 2}, "shares_of_the_lowest_empty_state_percent": {"Bi 6p": 30, "Rh 4d": 24, "O 2p": 19, "Te 5s": 11, "Te 5p": 1, "the rest": 14}}, "structure": {"cell": {"a": 5.24, "c": 9.946}, "sites": [["Bi", "2b", 0, 0, 0], ["Rh", "2c", "1/3", "2/3", 0.25], ["Te", "2d", "2/3", "1/3", 0.25], ["O", "12i", 0.012, 0.3706, 0.6414]], "relaxed_in": "r²SCAN", "starting_structure": "a calculated one from the Alexandria database"}, "ground_state": {"method": "r²SCAN", "program": "our DFT code", "energy_above_hull_meV_per_atom": 0, "magnetic_order": "none"}, "run_times": {"this_property": ["Our DFT code, r²SCAN single point with density of states (18 atoms, 108 k-points, 864-point k-mesh for the density of states): 19 s on 16 vCPUs (AMD EPYC)."]}}